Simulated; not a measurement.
{"formula": "Mg2GaPN4", "space_group": "Pmn2_1", "property": "point defect", "of": {"defect": "Zn on Ga's site"}, "method": {"name": "HSE06 supercell at one k-point, with the atoms held where r²SCAN left them after a search in PBEsol, and corrected for its size", "program": "VASP 6.6.1, with our DFT code for the band gap and the permittivities, and pydefect 0.10.1 for the correction", "known_error": "Only two deep acceptors' levels were checked, which were 0.06 and 0.13 eV deeper than measured; it binds localised holes less deeply than our study in r²SCAN, by up to 2 eV in the widest gaps."}, "notes": ["Charges from +1 to −1 were calculated, in a supercell of 64 atoms whose images lie 9.8 Å apart. There, at one mean-value k-point, away from Γ, VASP relaxed nine defect structures with PBEsol, and then, with r²SCAN, the best at each charge that the defect held. A relaxation stops, often at its first step in the second functional, once it is predicted to gain under 4 meV more in the first or 8 meV in the second, and that gain is counted. One that runs out of steps may have up to 50 meV left. The size correction (after Kumagai and Oba) uses a static permittivity of 7.3 to 9.7 by axis.", "Only the nearest neighbours are listed, so longer bonds may be left out.", "The remaining notes are on the crystal's structure and ground state.", "The gap in r²SCAN is typically 20 to 30% too narrow, by our tests."], "caution": "Some of these results are doubtful; see the notes after them.", "values": {"host_band_gap_eV": 4.05, "stable_charges": [0, -1], "further_charges_may_be_stable": true, "transition_levels": [{"charges": "0/-1", "above_valence_band_eV": 0.59, "below_conduction_band_eV": 3.45}]}, "structure": {"cell": {"a": 6.144, "b": 5.633, "c": 5.075}, "sites": [["Mg", "4b", 0.2479, 0.171, 0], ["Ga", "2a", 0, 0.3542, 0.4933], ["P", "2a", 0, 0.6644, 0.9904], ["N", "2a", 0, 0.3924, 0.1112], ["N", "2a", 0, 0.6553, 0.667], ["N", "4b", 0.2226, 0.8126, 0.089]], "relaxed_in": "r²SCAN", "starting_structure": "a calculated one from the Alexandria database"}, "ground_state": {"method": "r²SCAN", "program": "our DFT code", "energy_above_hull_meV_per_atom": 34, "magnetic_order": "none"}, "notes_on_the_results": {"notes": ["VASP then ran HSE06 on two of the defect's structures and on the perfect cell, with the atoms held. Those are the states that were stable in r²SCAN or might become so, and the hybrid hasn't tested any other charge. The valence-band top is the perfect cell's highest level, moved by r²SCAN's step from its k-point to the true top, and the gap of 4.0 eV is HSE06's by our DFT code.", "As the Fermi level rises through the gap, the defect's charge goes from 0 to −1. (0/−1) lies 0.59 eV above the valence-band top and 3.45 eV below the conduction-band bottom. No positive state was found to be stable in the gap (but no starting structure put a second hole into the first one's distortion).", "Counting from the valence-band top, the study from r²SCAN's energies, in the same gap, has (0/−1) at 0.89 eV. That study's energy at a charge of 0 isn't plain r²SCAN's, whose self-interaction tends to spread a carrier. The trapped hole's energy is taken from its orbital, as calculated in the same structure without that carrier.", "At a charge of −1, it has 4 N at 1.99 to 2.10 Å, where Ga had 4 N at 1.91 to 2.01 Å. At a charge of 0, with one unpaired electron and 51% of the atoms' spin on one N, it has 4 N at 2.03 to 2.07 Å, where Ga had 4 N at 1.91 to 2.01 Å.", "At a charge of 0 a carrier has a wide orbital, which in so small a cell gains up to 0.19 eV too much by exchange with itself, so it may be bound that much less. With self-interaction taken out, the study in r²SCAN traps a hole 0.89 eV from the valence-band top, at a charge of 0. Methods can differ by half an eV or more on such a carrier, even on one structure.", "HSE06 often makes so wide a gap too narrow, by a few tenths of an eV or, in the widest, by over 2 eV, so levels may lie further from one edge or both than is given, and one just inside the true gap may be missed."]}, "run_times": {"this_property": ["Our DFT code, r²SCAN single point (16 atoms, 54 k-points): 19 s on 4 vCPUs (Intel Xeon Platinum 8375C).", "Our DFT code, HSE06 single point with band energies (16 atoms, 36 k-points, bands at 1 k-point): 40 s on 16 vCPUs (AMD EPYC).", "Our DFT code, r²SCAN single point with band energies (16 atoms, 108 k-points, bands at 4 k-points): 10 s on 4 vCPUs (Intel Xeon 6975P-C).", "Our DFT code, r²SCAN DFPT Γ-point phonons, permittivity and Born charges with their ground state (16 atoms, 54 k-points, further k-points of its own for the field's response): 47 s on 16 vCPUs (AMD EPYC).", "pydefect, finite-size charge corrections, 18 runs: 2 to 3 s each on 4 vCPUs (AMD EPYC), summing to 47 s.", "Its runs, timed or not, include those on the perfect crystal, and the semilocal search for the defect's structures."]}}